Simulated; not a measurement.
{"formula": "C15H13MnNO5", "space_group": "P-1", "property": "Bader charges", "method": {"name": "r²SCAN+rVV10, with Bader's analysis of the density", "program": "our DFT code", "known_error": "In our tests on over 100 crystals, our DFT code's and VASP's mean charges of an element differed by 0.01 e in the median, and by about 0.3 e at most, in perchlorates, where our DFT code's match a calculation with all the electrons."}, "notes": ["Sites are numbered by element in the order of the structure's list, and are given only where an element's atoms differ by 0.05 e or more.", "A Bader charge is not an oxidation state: in a salt it's usually smaller, and in an alloy it also counts how the atoms share the space.", "Our own script averages the atoms' charges, and gives any maximum of the density on a bond between two like atoms of a non-metal or metalloid to those atoms.", "The remaining notes are on the crystal's structure and ground state.", "Without a U, the gap in r²SCAN+rVV10 of a compound with moments on an open d shell can be several times too narrow.", "r²SCAN+rVV10 can choose the wrong magnetic order, or give one to a crystal that really has none."], "values": {"mean_charges_e": {"N": -0.73, "H": 0.07, "Mn": 1.63, "C": 0.27, "O": -1.18}, "charges_of_unlike_sites_e": {"H1": 0.03, "H2": 0.14, "H3": 0.05, "H4": 0.09, "H5": 0.09, "H6": 0.05, "H7": 0.07, "H8": 0.02, "H9": 0.06, "H10": 0.06, "H11": 0.14, "H12": 0.07, "H13": 0.05, "C1": 0.03, "C2": -0.01, "C3": 0.43, "C4": -0.05, "C5": -0.05, "C6": -0.03, "C7": 1.73, "C8": -0.04, "C9": 0.03, "C10": 0.42, "C11": -0.01, "C12": -0.05, "C13": 1.74, "C14": -0.04, "C15": -0.03, "O1": -1.29, "O2": -1.29, "O3": -0.75, "O4": -1.28, "O5": -1.28}, "mean_basin_volumes_Å3": {"N": 9.2, "H": 6.4, "Mn": 9.6, "C": 9.7, "O": 15.4}}, "structure": {"cell": {"a": 7.309, "b": 10.172, "c": 10.779, "alpha": 114.18, "beta": 104.28, "gamma": 96.36}, "sites": [["N", "2i", 0.1793, 0.7281, 0.9227], ["H", "2i", 0.0918, 0.577, 0.4826], ["H", "2i", 0.0222, 0.6849, 0.7185], ["H", "2i", 0.032, 0.7257, 0.4474], ["H", "2i", 0.0802, 0.3127, 0.8097], ["H", "2i", 0.192, -0.005, 0.3389], ["H", "2i", 0.2374, 0.661, 0.4156], ["H", "2i", 0.2513, 0.2883, 0.4607], ["H", "2i", 0.3614, 0.5678, 0.1972], ["H", "2i", 0.2028, 0.3889, 0.0818], ["H", "2i", 0.3585, 0.0496, 0.5938], ["H", "2i", 0.3395, 0.7686, 0.1254], ["H", "2i", 0.3637, 0.5205, 0.6935], ["H", "2i", 0.4299, 0.4304, 0.0641], ["Mn", "1a", 0, 0, 0], ["Mn", "1d", 0.5, 0, 0], ["C", "2i", 0.0342, 0.4811, 0.7414], ["C", "2i", 0.0869, 0.626, 0.4095], ["C", "2i", 0.0731, 0.6327, 0.7854], ["C", "2i", 0.0932, 0.0321, 0.6432], ["C", "2i", 0.1095, -0.0034, 0.4103], ["C", "2i", 0.1096, 0.4307, 0.8409], ["C", "2i", 0.1916, 0.0637, 0.7962], ["C", "2i", 0.2015, 0.0285, 0.552], ["C", "2i", 0.2215, 0.5307, 0.9816], ["C", "2i", 0.2534, 0.6808, 0.0205], ["C", "2i", 0.3083, 0.4779, 0.088], ["C", "2i", 0.3596, 0.3818, 0.4788], ["C", "2i", 0.3682, 0.2326, 0.23], ["C", "2i", 0.4225, 0.5103, 0.6081], ["C", "2i", 0.4368, 0.3709, 0.3698], ["O", "2i", 0.0949, 0.1028, 0.8821], ["O", "2i", 0.2008, 0.1546, 0.1975], ["O", "2i", 0.2146, 0.8724, 0.9632], ["O", "2i", 0.3638, 0.049, 0.8277], ["O", "2i", 0.4803, 0.2047, 0.1559]], "relaxed_in": "r²SCAN+rVV10", "starting_structure": "a measured one from the Crystallography Open Database"}, "ground_state": {"method": "r²SCAN+rVV10", "program": "our DFT code", "energy_above_hull_meV_per_atom": 205, "magnetic_order": "ferrimagnetic"}, "notes_on_the_results": {"notes": ["The basins leave out 6% of the cell, where the density is under 0.001 electrons per bohr³.", "The remaining notes are on the crystal's structure and ground state.", "Its opposed Mn moments are equal, as in an antiferromagnet, and it counts as ferrimagnetic only because no symmetry relates their sites."]}, "run_times": {"this_property": ["Our DFT code, r²SCAN+rVV10 single point with Bader charges (70 atoms, 80 k-points, spin-polarised): 3.4 min on 16 vCPUs (AMD EPYC)."]}}